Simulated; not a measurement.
{"formula": "SrYb2(PO4)2·2H2O", "space_group": "C2/m", "property": "Bader charges", "method": {"name": "r²SCAN, with Bader's analysis of the density", "program": "our DFT code", "known_error": "In our tests on over 100 crystals, our DFT code's and VASP's mean charges of an element differed by 0.01 e in the median, and by about 0.3 e at most, in perchlorates, where our DFT code's match a calculation with all the electrons."}, "notes": ["Sites are numbered by element in the order of the structure's list, and are given only where an element's atoms differ by 0.05 e or more.", "A Bader charge is not an oxidation state: in a salt it's usually smaller, and in an alloy it also counts how the atoms share the space.", "Our own script averages the atoms' charges, and gives any maximum of the density on a bond between two like atoms of a non-metal or metalloid to those atoms.", "Electrons between the atoms, as in an electride, count as an atom's unless the density has a maximum there.", "The values leave out spin–orbit coupling.", "The remaining notes are on the crystal's structure and ground state.", "r²SCAN binds trivalent Yb too weakly, by about 0.6 eV for each Yb atom beyond its usual error, and divalent YbCl₂ by 0.4, in our tests against measurement."], "caution": "The crystal's structure or ground state is in some doubt; see the notes after the results.", "structure": {"cell": {"a": 9.159, "b": 6.673, "c": 7.759, "beta": 114.28}, "sites": [["Sr", "2a", 0, 0, 0], ["Yb", "4f", 0.25, 0.25, 0.5], ["H", "4i", 0.0598, 0, 0.6453], ["H", "4i", 0.2355, 0, 0.8032], ["P", "4i", 0.4032, 0, 0.1967], ["O", "4i", 0.1679, 0, 0.6527], ["O", "4i", 0.2754, 0, 0.9933], ["O", "4i", 0.3029, 0, 0.3204], ["O", "8j", 0.0085, 0.3097, 0.2398]], "relaxed_in": "r²SCAN", "starting_structure": "a calculated one from the Open Quantum Materials Database"}, "values": {"mean_charges_e": {"Sr": 1.7, "Yb": 1.68, "H": 0.62, "P": 3.86, "O": -1.53}, "charges_of_unlike_sites_e": {"H1": 0.56, "H2": 0.68, "O1": -1.3, "O2": -1.56, "O3": -1.59, "O4": -1.59}, "mean_basin_volumes_Å3": {"Sr": 18.2, "Yb": 14.6, "H": 1.8, "P": 2.9, "O": 15.6}}, "ground_state": {"method": "r²SCAN", "program": "our DFT code", "energy_above_hull_meV_per_atom": 143, "magnetic_order": "none"}, "notes_on_the_results": {"notes": ["The remaining notes are on the crystal's structure and ground state.", "r²SCAN puts ytterbium's filled 4f states too high, which often closes a gap. In that functional the crystal's electrons nearly fill whole bands, so the real one may well be a semiconductor.", "Spin–orbit coupling takes the ground state's density of states at the Fermi level from 0.17 to 0.00 per eV per atom."]}, "run_times": {"this_property": ["Our DFT code, r²SCAN single point with Bader charges (19 atoms, 432 k-points): 59 s on 16 vCPUs (Intel Xeon)."]}}